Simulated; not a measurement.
{"formula": "Tl3FeCl6", "space_group": "Cmc2_1", "property": "orbital make-up of the electronic states", "method": {"name": "r²SCAN+U+rVV10 (U = 2.5 eV on Fe), with Löwdin's projections of the states", "program": "our DFT code", "known_error": "In our tests on eleven compounds of Cr to Ni, VASP's U, which acts on other orbitals than our DFT code's, gave the d states 1 to 9 points more of the valence edge, in one made the lowest empty state another band's, and moved the d states' centre up by up to 0.4 eV and the anion's p down by up to 0.6 in the five where those were compared, while another choice of orbitals often changes a share by 10 to 60% of itself."}, "notes": ["Our DFT code projects the states on free atoms' orbitals, made orthogonal by Löwdin's method, and our own script averages over energy, so counts and shares are approximate.", "A shell's centre is the mean energy of the middle 80% of its filled states, over all its element's atoms, and its marks are the means around their 10% and 90% points. Its count includes its share of the bonds, so a formally empty shell has one too.", "Energies are from the valence-band top, and states are counted down to −12 eV, or −17 for Tl 6s, Tl 6p and Cl 3p. A shell may have gaps between its marks, so its centre is a mean and needn't be a level. Weight in a distant band can pull a mark far out, and the centre too.", "The U lowers the filled states of the shell that it acts on and raises the empty ones, so these figures depend on its size.", "The shares of the highest filled and the lowest empty state are means over any states that are degenerate with them. Those within 0.3 eV can differ, since a flatter band nearby can outweigh that state.", "The rest of the states lies in shells that aren't named, such as most elements' outer s, or in no orbital, as between the atoms. Most metals' empty p shells aren't projected on, so their neighbours' counts and shares take in part of that weight.", "These states are calculated without spin–orbit coupling, which would split Tl 6p.", "The remaining notes are on the crystal's structure and ground state.", "In our tests on five chlorides and bromides, the gap in r²SCAN with a U was up to 1.5 eV too narrow.", "r²SCAN+U+rVV10 can choose the wrong magnetic order, or give one to a crystal that really has none."], "caution": "The crystal's structure or ground state is in some doubt; see the notes after the results.", "structure": {"cell": {"a": 11.021, "b": 15.642, "c": 7.473}, "sites": [["Tl", "4a", 0, 0.0999, 0], ["Tl", "8b", 0.1791, 0.4055, 0.0252], ["Fe", "4a", 0, 0.2941, 0.5841], ["Cl", "4a", 0, 0.2647, 0.2977], ["Cl", "4a", 0, 0.4349, 0.6296], ["Cl", "8b", 0.1635, 0.2431, 0.7186], ["Cl", "8b", 0.1701, 0.009, 0.2655]], "relaxed_in": "r²SCAN+U+rVV10 (U = 2.5 eV on Fe)", "starting_structure": "a calculated one from the Alexandria database"}, "values": {"filled_shells": {"Tl 6s": {"electrons_per_atom": 1.9, "centre_eV": -2.9, "lower_mark_eV": -4.6, "upper_mark_eV": -0.2}, "Tl 6p": {"electrons_per_atom": 0.8, "centre_eV": null, "lower_mark_eV": null, "upper_mark_eV": -0.5}, "Fe 3d": {"electrons_per_atom": 5.8, "centre_eV": -6.24, "lower_mark_eV": -7.0, "upper_mark_eV": -2.4}, "Cl 3p": {"electrons_per_atom": 5.5, "centre_eV": -2.2, "lower_mark_eV": -4.1, "upper_mark_eV": -0.7}}, "shares_within_0.3_eV_of_the_valence_band_top_percent": {"Cl 3p": 61, "Tl 6s": 33, "Tl 6p": 5, "Fe 3d": 1, "the rest": 1}, "shares_within_0.3_eV_of_the_conduction_band_bottom_percent": {"Fe 3d": 78, "Cl 3p": 18, "Tl 6p": 1, "Tl 6s": 1, "the rest": 2}, "shares_of_the_highest_filled_state_percent": {"Cl 3p": 62, "Tl 6s": 33, "Tl 6p": 4, "the rest": 1}, "shares_of_the_lowest_empty_state_percent": {"Fe 3d": 85, "Cl 3p": 12, "Tl 6p": 2, "the rest": 1}}, "ground_state": {"method": "r²SCAN+U+rVV10", "program": "our DFT code", "energy_above_hull_meV_per_atom": 67, "magnetic_order": "antiferromagnetic"}, "notes_on_the_results": {"notes": ["Part of Tl 6p lies far down, among the s bands, which pull its lower mark down to −14.4 eV, and can pull its centre too, which comes out at −4.28 eV, so neither is given as a value.", "The remaining notes are on the crystal's structure and ground state.", "The crystal's relaxation moved far from the starting structure.", "The crystal's strongest bonds, judged by their lengths, formed chains before its relaxation, and now form a three-dimensional network."]}, "run_times": {"this_property": ["Our DFT code, r²SCAN+U+rVV10 single point with density of states (40 atoms, 36 k-points, 160-point k-mesh for the density of states, spin-polarised): 17 min on 16 vCPUs (Intel Xeon)."]}}